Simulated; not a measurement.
{"formula": "ZrPd2Au", "space_group": "Pmmn", "property": "Bader charges", "method": {"name": "r²SCAN, with Bader's analysis of the density", "program": "our DFT code", "known_error": "In our tests on over 100 crystals, our DFT code's and VASP's mean charges of an element differed by 0.01 e in the median, and by about 0.3 e at most, in perchlorates, where our DFT code's match a calculation with all the electrons."}, "notes": ["A Bader charge is not an oxidation state: in a salt it's usually smaller, and in an alloy it also counts how the atoms share the space.", "Our own script averages the atoms' charges, and gives any maximum of the density on a bond between two like atoms of a non-metal or metalloid to those atoms.", "Electrons between the atoms, as in an electride, count as an atom's unless the density has a maximum there.", "The values leave out spin–orbit coupling."], "structure": {"origin_choice": 2, "cell": {"a": 4.738, "b": 5.711, "c": 4.959}, "sites": [["Zr", "2a", 0.25, 0.25, 0.164], ["Pd", "4e", 0.25, 0.5003, 0.6681], ["Au", "2b", 0.25, 0.75, 0.175]], "relaxed_in": "r²SCAN", "starting_structure": "a calculated one from the Alexandria database"}, "values": {"mean_charges_e": {"Zr": 1.83, "Pd": -0.54, "Au": -0.75}, "mean_basin_volumes_Å3": {"Zr": 12.7, "Pd": 17.4, "Au": 19.6}}, "ground_state": {"method": "r²SCAN", "program": "our DFT code", "energy_above_hull_meV_per_atom": 14, "magnetic_order": "none"}, "run_times": {"this_property": ["Our DFT code, r²SCAN single point with Bader charges (8 atoms, 672 k-points): 30 s on 4 vCPUs (AMD EPYC)."]}}